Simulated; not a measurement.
{"formula": "Cu3GeF8", "space_group": "C222", "property": "relaxed structure and formation energy", "method": {"name": "r²SCAN", "program": "dft", "known_error": "On oxides and halides in our tests, it missed measured formation enthalpies by 0.07 eV per atom and volumes by 1% on average. Its competing phases and elements may have used any of our builds. Put on one zero, their energies agreed within 0.13 meV per atom in nine of ten, but about one magnetic run in fifty ended in another state."}, "notes": ["A learned potential took the relaxation's first steps, and DFT finished it. No distortion of lower symmetry was looked for, except any that an order of spins or orbitals brings, so the crystal may be unstable against one.", "The hull is built from a list of measured and predicted phases of these elements, in the same method. Most of those were relaxed by a learned potential and then loosely by DFT, which in a few left the potential's cell as it was.", "In our tests the cohesive energies of 22 transition metals missed by 0.4 eV per atom on average, and a compound carries its elements' errors in proportion.", "The states at the Fermi level are averaged over about 0.1 eV.", "A label such as Cu1 counts that element's sites, in the structure's order.", "The formation energy is relative to fcc Cu, diamond Ge and F₂ molecules.", "Our list of phases has no other structure of this formula, so none was compared.", "Without a U, r²SCAN can turn an insulating oxide or halide with moments into a metal.", "r²SCAN can give a metal moments that are too large, or that the real one lacks, and can choose the wrong order."], "caution": "Some of these results are doubtful; see the notes after them.", "structure": {"cell": {"a": 5.281, "b": 9.761, "c": 6.268}, "sites": [["Cu", "2a", 0, 0, 0], ["Cu", "4k", 0.25, 0.25, 0.7691], ["Ge", "2d", 0, 0, 0.5], ["F", "4g", 0, 0.1984, 0], ["F", "4h", 0, 0.1886, 0.5], ["F", "8l", 0.2382, 0.0075, 0.7035]], "relaxed_in": "r²SCAN", "before_relaxation": {"source": "a calculated one from the Alexandria database", "space_group": "C222", "cell": {"a": 5.343, "b": 9.972, "c": 6.355}, "sites": [["Cu", "2a", 0, 0, 0], ["Cu", "4k", 0.25, 0.25, 0.7703], ["Ge", "2d", 0, 0, 0.5], ["F", "4g", 0, 0.197, 0], ["F", "4h", 0, 0.1881, 0.5], ["F", "8l", 0.2396, 0.0085, 0.7039]]}}, "values": {"formation_energy_eV_per_atom": -1.892, "energy_above_hull_meV_per_atom": 126, "cohesive_energy_eV_per_atom": 3.78, "band_gap_eV": 0.0, "states_at_fermi_level_per_eV_per_atom": 0.53, "unenhanced_sommerfeld_coefficient_mJ_per_K2_per_mol_of_atoms": 1.25, "density_g_per_cm3": 4.27, "volume_Å3_per_atom": 13.46, "magnetic_order": "ferromagnetic", "kind_of_order_is_decided_in_this_method": false, "net_moment_μB_per_formula_unit": 1.0, "dimensions_of_bonding": 3, "is_polar": false, "nearest_neighbours_Å": {"Ge–F": 1.79, "Cu–F": 1.94}, "neighbours": {"Cu1": "6 F (2 at 1.94 and 4 at 2.25 Å, the nearest two 180° apart)", "Cu2": "6 F (2 at 2.02, 2 at 2.22 and 2 at 2.40 Å)", "Ge": "6 F (4 at 1.79 and 2 at 1.84 Å) [GeF₆ octahedron]", "F1": "3 Cu (1 at 1.94 and 2 at 2.02 Å)", "F2": "1 Ge at 1.84 Å and 2 Cu at 2.22 Å", "F3": "1 Ge at 1.79 Å and 2 Cu at 2.25 and 2.40 Å"}, "shortest_distances_of_other_pairs_Å": {"Cu–Cu": 3.13, "Cu–Ge": 3.13}, "lowest_mixture_of_other_formulas": [{"formula": "CuGeF6", "space_group": "P-1", "share_of_atoms": 0.667, "formation_energy_eV_per_atom": -2.34, "structure_is_by_analogy": true}, {"formula": "CuF2", "space_group": "P2_1/c", "share_of_atoms": 0.25, "formation_energy_eV_per_atom": -1.833, "structure_is_from": "the Materials Project"}, {"formula": "Cu", "share_of_atoms": 0.083}], "energy_above_that_mixture_meV_per_atom": 126}, "notes_on_the_results": {"notes": ["Through its 6 F, Cu1 shares edges with 4 Cu and 2 Ge. Through its 6 F, Cu2 shares edges with 2 Cu and 2 Ge, and corners with 4 Cu (Cu–F–Cu 149 to 151°). Through its 6 F, Ge shares edges with 6 Cu.", "The magnetic order is undecided, since the lowest states are too close to rank with confidence."]}, "run_times": {"relaxation_and_ground_state": ["The learned potential PET-MAD, first guess at the structure, which DFT may not use (12 atoms): 13 s on 4 vCPUs (AMD EPYC).", "r²SCAN single point, 6 runs (12 atoms): from 18 s (144 k-points, light settings) to 43 s (144 k-points, spin-polarised, light settings) on 4 vCPUs (AMD EPYC), summing to 2.8 min.", "r²SCAN single point, 10 runs (spin-polarised): from 11 s (24 atoms, 72 k-points, light settings) to 84 s (24 atoms, 288 k-points) on 16 vCPUs (AMD EPYC), summing to 4.5 min.", "r²SCAN relaxation (12 atoms, 240 k-points, spin-polarised, 6 steps): 31 s on 16 vCPUs (AMD EPYC).", "r²SCAN single point with band energies, 2 runs (12 atoms, 576 k-points, spin-polarised): 29 s (bands at 11 k-points) and 49 s (bands at 256 k-points) on 16 vCPUs (AMD EPYC).", "Together these used 1.9 vCPU-hours."]}}